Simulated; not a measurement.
{"formula": "Ba2CuO2Br", "space_group": "R-3m", "property": "large polarons", "method": {"name": "r²SCAN+rVV10, by Fröhlich's model and Feynman's solution of it, from the band masses, the Born charges and the vibrations at Γ, with the response to a field in r²SCAN", "program": "dft", "known_error": "In our tests on six simple semiconductors and halides, the electrons' coupling lay within 20% of the value that follows from measurements in five (listed by Devreese, arXiv:cond-mat/0004497) and was half of it in CuCl (whose measured phonon we took from memory), and holes, edges of d or f bands and compounds of Pb, Bi or Po weren't tested."}, "notes": ["Spin–orbit coupling is left out. Where an edge is made of the levels of Br, other than s levels, it can change that carrier's mass severalfold, and the other values change with the mass.", "Masses are in electron masses, at the polar phonons' energy from each band edge, and α is the Fröhlich coupling. The model leaves out short-range forces, which can trap a carrier whatever its α.", "Here k is in the reciprocal vectors of the cell that is given.", "The remaining notes are on the crystal's structure and ground state.", "r²SCAN+rVV10 puts Cu's and Ag's filled d levels too high, so such a compound's gap is typically 0.8 to 1.5 eV too narrow, and can close."], "caution": "Some of these results are doubtful; see the notes after them.", "structure": {"cell": {"a": 4.287, "c": 29.032}, "sites": [["Ba", "6c", 0, 0, 0.2484], ["Cu", "3a", 0, 0, 0], ["O", "6c", 0, 0, 0.0615], ["Br", "3b", 0, 0, 0.5]], "relaxed_in": "r²SCAN+rVV10", "starting_structure": "a measured one from the Crystallography Open Database"}, "values": {"electron_frohlich_coupling": 3.3, "electron_polaron_binding_meV": 106, "electron_polaron_mass_m_e": 2.1, "hole_frohlich_coupling": null, "hole_polaron_binding_meV": null, "hole_polaron_mass_m_e": null, "mean_longitudinal_polar_phonon_meV": 31}, "ground_state": {"method": "r²SCAN+rVV10", "program": "dft", "energy_above_hull_meV_per_atom": 0, "magnetic_order": "none"}, "notes_on_the_results": {"notes": ["ε∞ is 3.65 and ε₀ is 7.97, and 1/ε∞ − 1/ε₀, as a mean over directions, is 0.148. The longitudinal polar modes that screen most lie between 17 and 46 meV.", "Electrons, at the zone-boundary point k = (0.5, 0, 0.5): the conductivity mass is 0.97, and α uses ⟨√m⟩² = 1.0. Summed over the polar modes, α is 3.30, and with a mean phonon of 31 meV the length √(ħ/2mω) is 11.0 Å. The polaron is bound by 106 meV, and its mass is 2.1. By direction and band, the masses run from about 0.60 to 1.9 or more, so one mass stands for them only roughly.", "Holes, at the zone-boundary point k = (0.5, 0, 0.5): the conductivity mass is 6.9, and α uses ⟨√m⟩² = 12. Summed over the polar modes, α is 11.35, and with a mean phonon of 31 meV the length √(ħ/2mω) is 3.2 Å. The polaron is bound by 505 meV, and its mass is 14000. With the band's anisotropy, the coupling is taken to add to the polaron's mass as α = 18.53 would in a round band. By direction and band, the masses run from about 2.7 to 52 or more, so one mass stands for them only roughly. The polaron's binding and mass are unsure, since so strongly coupled a carrier may well trap itself and hop, which a large polaron's model doesn't describe. None of these numbers for the holes counts as a value, since in r²SCAN+rVV10 another valley at a point near k = (0.14, 0.43, 1), or a flat stretch of the band, lies within 0.05 eV of their edge, and the model leaves that out."]}, "run_times": {"this_property": ["r²SCAN+rVV10 finite-difference Γ-point phonons with their ground state (6 atoms, 100 k-points): 13 s on 16 vCPUs (AMD EPYC).", "r²SCAN DFPT permittivity and Born charges with their ground state (6 atoms, 100 k-points, further k-points of its own for the field's response): 23 s on 4 vCPUs (AMD EPYC).", "r²SCAN+rVV10 single point with band energies, 3 runs (6 atoms, 64 k-points): from 7 s (bands at 15 k-points) to 13 s (bands at 98 k-points) on 4 vCPUs (Intel Xeon), summing to 29 s.", "Together these used 6.9 vCPU-minutes."]}}